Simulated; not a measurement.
{"formula": "Mn3Nb(PO4)6", "space_group": "R3", "property": "band gap", "method": {"name": "HSE06, without phonons or spin–orbit coupling", "program": "The DFT code, with its own PAW data", "known_error": "In our tests on 44 magnetic insulators of 3d metals, HSE06 missed the measured gap, mostly an edge of absorption, by 0.7 eV on average, and was usually too wide."}, "notes": ["HSE06 can hold up moments and open a false gap in a compound that is really a metal, as many with one d electron or a mixed valence are.", "The remaining notes are on the crystal's structure and ground state.", "r²SCAN+U can choose the wrong magnetic order, or give one to a crystal that really has none."], "caution": "The crystal's structure or ground state is in some doubt; see the notes after the results.", "values": {"band_gap_eV": 0.2, "gap_type": null, "least_direct_gap_eV": null, "sizes_of_the_largest_moments_within_atomic_spheres_μB": {"Mn": 2.79, "O": 0.18}}, "structure": {"cell": {"a": 8.211, "c": 21.7}, "sites": [["Mn", "3a", 0, 0, 0], ["Mn", "3a", 0, 0, 0.2114], ["Mn", "3a", 0, 0, 0.5069], ["Nb", "3a", 0, 0, 0.7205], ["P", "9b", 0.0046, 0.2909, 0.606], ["P", "9b", 0.0137, 0.7289, 0.1104], ["O", "9b", 0.0784, 0.2177, 0.2606], ["O", "9b", -0.022, 0.7943, 0.7708], ["O", "9b", 0.0825, 0.218, 0.5551], ["O", "9b", 0.018, 0.821, 0.0489], ["O", "9b", 0.1432, 0.4722, 0.3334], ["O", "9b", 0.1946, 0.7383, 0.829], ["O", "9b", 0.1428, 0.5009, 0.6128], ["O", "9b", 0.2107, 0.7631, 0.1231]], "relaxed_in": "r²SCAN+U (U = 1.7 eV on Mn)", "starting_structure": "a calculated one from the Materials Project"}, "ground_state": {"method": "r²SCAN+U", "program": "dft", "energy_above_hull_meV_per_atom": 44, "band_gap_eV": 0.0, "magnetic_order": "ferrimagnetic", "kind_of_order_is_decided_in_this_method": false}, "notes_on_the_results": {"notes": ["By itself the majority spin has a gap of 0.20 eV, and the minority spin one of 3.51.", "The band edges were sought over the whole zone, but the least direct gap wasn't.", "HSE06's state is the lowest that the DFT code found in a search among other orbitals, spin states and valences, in the ground state's cell and magnetic order.", "It lies 1.1 meV per atom below the state that HSE06 reaches without a search, which has no gap.", "So the result hangs on a very small difference in energy.", "Atoms of O whose moments are alike in size in r²SCAN+U, at about 0.05 μB, have from 0.01 to 0.18 μB in it.", "Its electrons have less symmetry than the structure, which wasn't relaxed in that state.", "A distortion would probably widen the gap.", "The search can miss a lower state, and doesn't try orders of the charges or orbitals that need a larger cell.", "The gap is from a k-mesh of 50 points, and changes by under 1% on one of 147.", "The remaining notes are on the crystal's structure and ground state.", "The crystal's relaxation moved far from the starting structure.", "The magnetic order is undecided, since the lowest states are too close to rank with confidence.", "The ground state's Fermi level lies less than 0.1 eV below a gap of about 1.8 eV, with 1 hole between them for every 34 atoms. A functional without exact exchange, or a high symmetry, can spread out a carrier that the real crystal traps.", "The crystal comes out as a metal with its U, which suits insulators: a U favours moments, and an order of charges or orbitals that would open a gap can be missed."]}, "run_times": {"this_property": ["HSE06 single point (34 atoms, 50 k-points, spin-polarised): 4.7 min on 16 vCPUs (Intel Xeon).", "HSE06 search for a lower state of the electrons (34 atoms, 50 k-points, spin-polarised): 43 min on 16 vCPUs (Intel Xeon).", "HSE06 single point with a search for the band edges (34 atoms, 50 k-points, spin-polarised): 3.5 min on 16 vCPUs (Intel Xeon).", "HSE06 single point with a search for the band edges, on a denser k-mesh (34 atoms, 147 k-points, spin-polarised): 11 min on 16 vCPUs (Intel Xeon).", "Together these used 17 vCPU-hours."]}}